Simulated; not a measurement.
{"property": "capture of carriers at a defect's level", "host": "wurtzite AlN", "formula": "AlN", "space_group": "P6_3mc", "defect": "P on a site of Al", "symbol": "P_Al", "level": "(+1/0)", "method": "Every value is calculated by DFT, and not measured, in our plane-wave PAW DFT code. Each is under its method's name: the screened hybrid HSE06; DD-r²SCAN, which is r²SCAN with a share of 1/ε∞ = 0.236 of unscreened exact exchange; the middle-range hybrid HISS; or plain r²SCAN, whose gap is too narrow. The cell has 160 sites, on r²SCAN's lattice, with one mean-value k-point and smooth cutoffs centred on 480 eV (HSE06 and HISS) and 510 eV (DD-r²SCAN and r²SCAN). Each charge's start came from a search of many sites, shapes and spins in r²SCAN and HSE06. HSE06 relaxed those starts. To find two states that a downhill path joins, one charge's structure is then given the other charge and relaxed. Each method relaxed both states at those spins, and followed each along the line through the minima, with closed shells kept unpolarised. Lower electronic states were searched for at both minima's structures, and not at the other points. The points take a looser SCF tolerance than the default, which moved a test's energy by under 0.2 meV. Where the carrier leaves its orbital on the defect, the difference of the two curves is extended as a straight line. Levels have Kumagai and Oba's correction (Phys. Rev. B 89, 195205), and count from that method's own band edges. The ions beyond the cell are added, as a second vibration that a point charge displaces, to the relaxation energies, Huang–Rhys factors, light, barriers and cross-sections. Cross-sections follow Alkauskas, Yan and Van de Walle (Phys. Rev. B 90, 075202), on each method's anharmonic curves. All take HSE06's electron–phonon coupling with the bands within 26 meV of the edge, uncorrected for the cell's charge, and a point charge's Sommerfeld factor at HSE06's harmonic mean mass. That analysis is by our own code. There is no spin–orbit coupling, dispersion term, vibrational entropy or narrowing of the gap by vibrations.", "lab_check": {"result": "This kind missed most of the marks that were set before it was compared with measurements. Only its levels passed. The figures are HSE06's, mostly for Si, Ge and GaN, and no gate oxide or silicon nitride was checked.", "levels": "Passed in HSE06 and DD-r²SCAN, and missed in the other two. 55 of 57 were found, and missed by 0.13 eV on average (10% of the gap), and by up to 0.67. DD-r²SCAN's missed by 0.13, HISS's by 0.18 and r²SCAN's by 0.28. Differences within a host missed by 0.14 eV, which is 90% of their mean size, though those over 0.2 eV had the right sign in 93% of pairs. The only three in oxides (Ga₂O₃ and ZnO) were all about 0.4 eV too shallow (34 to 71% of their depth). HSE06's gaps of GaN and AlN are 8% too narrow, and the other hybrids' 5 to 16% too wide. Oxides' gaps may be further off.", "relaxation_energies": "Missed. 20 were too large by 0.17 eV on average (53% of the measured mean), as an offset and not a factor, and the other hybrids' were larger still. In GaN about 0.07 eV of that comes from how the measured ones are defined. Changes within a host were good to 28%, and those over 0.1 eV had the right sign in 96% of pairs. Ten phonon energies were 37% too low, largely as they leave out the ions beyond the cell.", "light": "Missed. All 16 energies were too low, by 0.45 eV on average (17%; DD-r²SCAN's missed by 12% and HISS's by 11%) and by up to 1.3 in ZnO, though changes over 0.2 eV within a host all had the right sign. Ten widths in GaN were within 11% on average, but their order was unreliable.", "cross_sections": "Missed badly. 30 of 44 got a value. The 16 that release under three times their relaxation energy were off by a median factor of 10, and by up to 10⁵. The other 14 were off by a median factor of about 6,000, and by up to 10¹⁰ or more, nearly all too low, as were all 7 at attractive centres.", "barriers": "Missed. The cross-sections' own had a value for only 11, which missed by 0.02 eV on average, or as much as their size. Of the 16 classical barriers on the curves, 8 were under 0.1 eV, and the rest were 0.12 to 2.3 eV. So a high barrier or a small cross-section here doesn't show that the real capture is slow."}, "known_error": "A random sample, of 69 levels of 25 defects, was repeated in HSE06 in a cell about twice as large, at one k-point. In gaps over 2 eV the levels moved by 0.3% of the gap on average, the relaxation energies by 1.5% of their mean and the barriers by 5% of theirs. In narrower gaps those were 1.3%, 7% and 27%, the last mostly in a few cases. Cross-sections typically moved under twofold, but at worst by over 10⁵ (in Ge). By the later, fuller set of those repeats, about one in nine distances between the minima, and one in seven Huang–Rhys factors, moved by 10% or more. Searching 26 crossings in all coordinates changed their barriers by about 20% of their mean, and lowered 5 by over 0.1 eV. In a small cell, VASP's HSE06 repeated 172 sums of the two relaxation energies to 0.3% of their mean in the wider gaps, and to 0.5% in the narrower. In one more it ended in another electronic state, and was 55% higher. A barrier that rests on an extended curve is rough. Searching 47 defects again, with three times the random moves, found a state that was over 0.1 eV lower at 5 of their 154 stable charges (3%), all in oxides.", "definitions": "Q is the mass-weighted distance along the straight line from the higher charge's minimum (x = 0) to the lower's (x = 1). A charge's relaxation energy is its energy at the other's structure above its own minimum. Its phonon energy is from the cell's curvature along Q about that minimum, and its Huang–Rhys factor counts the phonons in its relaxation. A barrier on the curves is the least classical energy at which the two states meet, with the carrier at its band's edge. Tunnelling or a crossing off the line can make a real activation energy far lower, and a repulsive centre's field adds to it. Marcus's is (released − λ)²/4λ, for the mean relaxation energy λ, where the two are within twofold. A capture is inverted if it releases more than the final charge's relaxation energy. Light's energies are vertical ones, between the level and that band's edge. They're given where they lie in the gap and both charges keep the carrier on the defect, and don't show that it glows. A width is at half height, for a Gaussian. It takes one vibration along the line for all those in the cell, and so is narrower than they would give wherever soft and stiff ones both take part. A cross-section is for direct capture by many phonons alone, into one final structure, and is the coefficient over √(3kT/m), with the density-of-states mass. It leaves out capture through excited or hydrogen-like states, other vibrations, Auger capture and light, so a real one can be far larger. The carrier is taken to be in its band, though many oxides trap holes by themselves. A host's atom between the sites, with an empty site beside it, has sometimes just swung aside by about 1 Å, with its bonds whole. A small v is a vacancy.", "notes_with_values_in_HSE06_unless_they_name_another_method": ["Some of these results are doubtful; see the notes after them."], "band_gap_eV": {"HSE06": 5.59, "DD-r²SCAN": 6.65, "HISS": 6.62, "r²SCAN": 4.91}, "level_above_valence_band_eV": {"HSE06": 3.51, "DD-r²SCAN": 4.04, "HISS": 3.97, "r²SCAN": 2.99}, "distance_between_the_minima_u½Å": {"HSE06": 4.22, "DD-r²SCAN": 4.26, "HISS": 4.31, "r²SCAN": 4.13}, "longest_move_of_an_atom_Å": {"HSE06": 0.61, "DD-r²SCAN": 0.61, "HISS": 0.62, "r²SCAN": 0.6}, "part_of_each_relaxation_energy_from_ions_beyond_the_cell_eV": 0.2, "states": [{"charge": 1, "net_spin_μB": 1, "structure_in_HSE06": "One P lies on a 4-fold site of Al, with 4 N at 1.74 to 1.84 Å.", "relaxation_energy_eV": {"HSE06": 2.09, "DD-r²SCAN": 2.11, "HISS": 2.15, "r²SCAN": 2.01}, "phonon_energy_meV": {"HSE06": 52, "DD-r²SCAN": 52, "HISS": 54, "r²SCAN": 49}, "Huang_Rhys_factor": {"HSE06": 38.0, "DD-r²SCAN": 39.0, "HISS": 38.0, "r²SCAN": 39.0}}, {"charge": 0, "net_spin_μB": 0, "structure_in_HSE06": "One P lies 0.87 Å from a 4-fold site of Al, with 3 N at 1.72 Å and 2 Al at 2.41 to 2.42 Å.", "relaxation_energy_eV": {"HSE06": 2.19, "DD-r²SCAN": 2.4, "HISS": 2.53, "r²SCAN": 2.12}, "phonon_energy_meV": {"HSE06": 43, "DD-r²SCAN": 45, "HISS": 45, "r²SCAN": 43}, "Huang_Rhys_factor": {"HSE06": 48.0, "DD-r²SCAN": 51.0, "HISS": 53.0, "r²SCAN": 46.0}}], "electron_capture": {"reaction": "P_Al(+1) + e⁻ → P_Al(0)", "centre": "attractive", "energy_released_eV": {"HSE06": 2.08, "DD-r²SCAN": 2.6, "HISS": 2.65, "r²SCAN": 1.92}, "barrier_rests_on_an_extended_curve_in": "HSE06 and r²SCAN", "barrier_on_the_curves_eV": {"HSE06": 0.01, "DD-r²SCAN": 0.02, "HISS": 0.0, "r²SCAN": 0.02}, "Marcus's_barrier_eV": {"HSE06": 0.0, "DD-r²SCAN": 0.01, "HISS": 0.01, "r²SCAN": 0.0}, "emitted_light_eV": {"DD-r²SCAN": 0.21, "HISS": 0.12}, "absorbed_light_that_frees_the_carrier_eV": {"HSE06": 4.17, "DD-r²SCAN": 4.71, "HISS": 4.8, "r²SCAN": 3.93}, "direct_multiphonon_cross_section_at_300_K_cm²": {"HSE06": 9.3e-14, "DD-r²SCAN": 8.3e-14, "HISS": 1.1e-13, "r²SCAN": 6.4e-14}, "its_range_among_the_hybrids_in_decades": 0.1, "in_HSE06": {"coupling_eV_per_u½Å": 0.023, "coupling_taken_at": "P_Al(0)", "Sommerfeld_factor_at_300_K": 11.0, "coefficient_at_300_K_cm³_per_s": 2e-06, "cross_section_cm²": {"150 K": 2e-13, "450 K": 5.7e-14}, "its_activation_energy_near_300_K_eV": -0.03}}, "hole_capture": {"reaction": "P_Al(0) + h⁺ → P_Al(+1)", "centre": "neutral", "energy_released_eV": {"HSE06": 3.51, "DD-r²SCAN": 4.04, "HISS": 3.97, "r²SCAN": 2.99}, "barrier_rests_on_an_extended_curve_in": "HSE06, DD-r²SCAN, HISS and r²SCAN", "Marcus's_barrier_eV": {"HSE06": 0.22, "DD-r²SCAN": 0.36, "HISS": 0.28, "r²SCAN": 0.1}, "emitted_light_eV": {"HSE06": 1.42, "DD-r²SCAN": 1.93, "HISS": 1.82, "r²SCAN": 0.97}, "its_width_at_0_K_eV": {"HSE06": 0.54, "DD-r²SCAN": 0.55, "HISS": 0.55, "r²SCAN": 0.54}, "absorbed_light_that_frees_the_carrier_eV": {"DD-r²SCAN": 6.44, "HISS": 6.5}, "doubts_on_the_cross_section": "With the coupling at P_Al(+1) instead, HSE06 gives 1.5e-20 cm², though that coupling may be another orbital's.", "direct_multiphonon_cross_section_at_300_K_cm²": {"HSE06": 1.1e-21, "DD-r²SCAN": "under 1e-24", "HISS": 4.5e-24, "r²SCAN": 3.8e-19}, "in_HSE06": {"coupling_eV_per_u½Å": 0.011, "coupling_taken_at": "P_Al(0)", "Sommerfeld_factor_at_300_K": 1.0, "coefficient_at_300_K_cm³_per_s": 1e-14, "cross_section_cm²": {"150 K": 5e-22, "450 K": 3.4e-21}, "its_activation_energy_near_300_K_eV": 0.06}}, "agreement_between_methods": {"the_level_lies": {"in the gap's upper half": "HSE06, DD-r²SCAN, HISS and r²SCAN"}, "the_lower_barrier_on_the_curves_is": {"the electron's": "HSE06, DD-r²SCAN, HISS and r²SCAN"}, "the_electron's_capture_is": {"not inverted": "HSE06 and r²SCAN", "inverted": "DD-r²SCAN and HISS"}, "the_hole's_capture_is": {"inverted": "HSE06, DD-r²SCAN, HISS and r²SCAN"}, "range_of_λ_among_the_hybrids_as_percent_of_its_mean": 9}, "atoms_in_HSE06": {"orbital_that_takes_the_carrier": "By Löwdin's projections at x = 0.5 and one k-point, which can make like atoms differ, it has 41% on P1 (mostly p), 9% on N2 (mostly p), 9% on N1 (mostly p), 5% on N3 (mostly p) and 5% on Al2 (mostly p), and 2% on the half of the atoms that is furthest from the defect.", "bonds_and_near_distances_that_change_most_Å_from_+1_to_0": ["N4–P1 1.843 → 2.878", "Al2–P1 2.861 → 2.407", "Al1–P1 2.853 → 2.418", "N4–Al6 1.993 → 1.812", "Al5–N4 1.989 → 1.813", "Al4–N4 1.991 → 1.827"], "columns": "atom | place at x = 0, in Å from the defect's middle | move to x = 1, in Å | moments at x = 0 and 1, in μB | Bader charges likewise", "nearest_atoms": ["P1 | 0.00 0.00 0.00 | 0.51 0.29 0.18 | 0.32 0.00 | 2.66 1.91", "N1 | -0.27 1.58 -0.69 | 0.04 0.00 0.01 | 0.11 0.00 | -2.34 -2.33", "N2 | 1.23 -1.02 -0.69 | 0.01 0.02 0.01 | 0.11 0.00 | -2.33 -2.33", "N3 | -0.23 -0.14 1.73 | 0.08 0.04 -0.01 | 0.08 0.00 | -2.33 -2.34", "N4 | -1.51 -0.88 -0.58 | -0.35 -0.20 -0.10 | 0.00 0.00 | -2.30 -2.39", "Al1 | 1.35 2.51 -0.06 | 0.07 0.01 0.02 | 0.06 0.00 | 2.48 2.48", "Al2 | 2.86 -0.08 -0.06 | 0.03 0.06 0.03 | 0.06 0.00 | 2.48 2.48", "Al3 | -1.80 -1.04 2.41 | 0.03 0.01 -0.11 | 0.02 0.00 | 2.48 2.48", "Al4 | -1.70 -0.98 -2.56 | -0.08 -0.04 0.05 | 0.00 0.00 | 2.48 2.48", "Al5 | -1.70 -2.79 -0.06 | -0.09 -0.01 -0.04 | 0.00 0.00 | 2.48 2.48", "Al6 | -3.27 -0.08 -0.06 | -0.04 -0.07 -0.04 | 0.00 0.00 | 2.48 2.48", "N5 | 2.91 1.68 -0.69 | 0.08 0.05 -0.04 | 0.02 0.00 | -2.50 -2.48"]}, "curves_in_HSE06": {"columns": "x | Q in u½Å | the cell's energy in eV above its own minimum, of P_Al(+1) | of P_Al(0). Brackets mark a point that the curve leaves out, as one charge's electrons are changing their state there or before it, and a dash one that wasn't obtained.", "points": ["-0.44 | -1.87 | 2.691 | –", "-0.36 | -1.54 | 1.474 | (3.846)", "-0.27 | -1.13 | 0.634 | (2.996)", "-0.21 | -0.87 | 0.320 | (2.646)", "0.00 | 0.00 | 0.000 | (1.986)", "0.17 | 0.70 | 0.105 | 1.551", "0.33 | 1.41 | 0.336 | 1.109", "0.50 | 2.11 | 0.635 | 0.701", "0.67 | 2.81 | 0.982 | 0.353", "0.83 | 3.51 | 1.388 | 0.100", "1.00 | 4.22 | 1.888 | 0.000", "1.20 | 5.07 | 2.694 | 0.186", "1.36 | 5.73 | (3.463) | 0.620", "1.53 | 6.44 | – | 1.412", "1.70 | 7.18 | – | 2.604"]}, "host_crystal": {"primitive_cell_Å": ["3.1071 0.0000 0.0000", "-1.5536 2.6908 0.0000", "0.0000 0.0000 4.9789"], "supercell_matrix": [[-4, 0, 0], [1, -2, 2], [2, 5, 0]], "nearest_image_Å": 12.4, "means_over_directions_in_r²SCAN": {"optical_permittivity": 4.24, "static_permittivity": 8.23, "mean_longitudinal_optical_phonon_meV": 113}, "masses_of_one_band_and_valley_in_HSE06": {"electron": {"density_of_states": 0.3, "harmonic_mean": 0.3}, "hole": {"density_of_states": 1.6, "harmonic_mean": 0.64}}}, "notes_on_the_results": {"notes_with_values_in_HSE06_unless_they_name_another_method": ["P_Al(+1) is never the lowest charge (a negative U), by at least 0.73 eV: +2 and 0 are equal at 4.01 eV from the valence band's edge.", "This P_Al(0) lies 0.24 eV above the lowest that was found at that charge, and so is metastable. The level between the two charges' lowest states is at 3.27 eV from the valence band's edge.", "In HSE06 and r²SCAN the curves leave out one or more points at or between the minima, from where the energy or slope breaks from their trend, so barriers beyond that are less sure.", "In HSE06, DD-r²SCAN, HISS and r²SCAN an atom moves by over 0.6 Å, so one straight vibration describes the change only roughly."]}, "run_times": ["HSE06 relaxation and search for lower electronic states in our DFT code, 4 runs (160 atoms): 19 to 23 s each on one H100.", "HSE06 in our DFT code: both charges' relaxations, the points of both curves, and the searches for lower electronic states (160 atoms): 109 s on one H100.", "HSE06 relaxation of the perfect supercell, and band edges in the primitive cell, in our DFT code (160 atoms): 16 s on one H200.", "HSE06 electron–phonon couplings with the band edges in our DFT code (160 atoms): 81 s on one H100.", "DD-r²SCAN in our DFT code: both charges' relaxations, the points of both curves, and the searches for lower electronic states (160 atoms): 153 s on one H100.", "DD-r²SCAN relaxation of the perfect supercell, and band edges in the primitive cell, in our DFT code (160 atoms): 17 s on one H200.", "HISS in our DFT code: both charges' relaxations, the points of both curves, and the searches for lower electronic states (160 atoms): 179 s on one H100.", "HISS relaxation of the perfect supercell, and band edges in the primitive cell, in our DFT code (160 atoms): 34 s on one H200.", "r²SCAN in our DFT code: both charges' relaxations, the points of both curves, and the searches for lower electronic states (160 atoms): 502 s on 32 vCPUs (AMD EPYC 9755).", "r²SCAN relaxation of the perfect supercell, and band edges in the primitive cell, in our DFT code (160 atoms): 12 s on one H200."]}